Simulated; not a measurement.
{"property": "hyperfine couplings of a paramagnetic defect, as ESR and ENDOR would see them", "host": "diamond", "formula": "C", "defect": "vanadium (V, which isn't a vacancy) on a site of C", "symbol": "V_C", "charge": 0, "spin_S": "1/2", "method": "Every coupling is calculated by DFT, and not measured, in the plane-wave PAW program VASP 6.6.1 (a patched build), with the tensors as in Szász, Hornos, Marsman and Gali (Phys. Rev. B 88, 075202). Each is under its method's name: the screened hybrid HSE06; DD-PBE0, an unscreened hybrid with a share of 1/ε∞ = 0.173 of exact exchange (with ε∞ from r²SCAN in our DFT code); the meta-GGA r²SCAN; or the GGA PBEsol. With less exact exchange a trapped carrier tends to spread further. The cell has 216 sites, on r²SCAN's lattice from our DFT code, with the Γ point alone, a cutoff of 400 eV and the PAW files C and V_pv. The starting structure and the spin came from an earlier search over sites, shapes and spins, in r²SCAN and HSE06 in our DFT code. HSE06 relaxed it at that spin, aiming at forces under 0.05 eV/Å. Each method was then made self-consistent at that one structure and spin, from HSE06's orbitals. The contact term includes VASP's perturbative term for the core's polarisation at C and V, which VASP finds with a GGA's potential in every method. The calculation is scalar-relativistic, with no spin–orbit coupling, and so has no g shift and no orbital term. It has no vibrations either. Nuclear spins, moments and abundances are from EasySpin's table, after Stone (IAEA INDC(NDS)-0658 and 0650). For V the quadrupole moment is from Stone's later table (INDC(NDS)-0833).", "lab_check": "For transition-metal guests' own nuclei, the method missed its check against 28 measured couplings: HSE06's median error in a coupling's size was 39%, with 8 within 30%. DD-PBE0's was 39%, r²SCAN's 51% and PBEsol's 48%. Even the 16 d³ and d⁵ ions of V to Fe, which have little orbital moment, were all too small in size in HSE06, by 30 to 57%. The 5 d⁷ and d⁸ ions of Co, Ni and Cu, whose orbital term is left out, were all too large, by 15 to 216%. For nuclei other than transition-metal guests' own, the method passed its check against 73 measured couplings of 45 centres: HSE06's median error in a coupling's size was 7%, with 65 within 30%. DD-PBE0's was 7%, r²SCAN's 10% and PBEsol's 19%. HSE06's median error in 16 measured quadrupole couplings' sizes was 8%, and 58 of 71 centres had the point group of their source's model. Signs weren't checked, and many of the measured values were read from abstracts or from others' tables. Another 8 measured centres have no finished calculation.", "known_error": "In tests in HSE06 on a few centres, the largest coupling of the atom with the most spin changed by up to 7% in a cell twice as large (5 centres, in SiC, AlN, Si₃N₄ and HfO₂), by up to 3% with a higher cutoff and finer grids (9 centres), and by under 1% when relaxed further (10). In the first two of those tests, weaker couplings changed by up to 11% and 6%. All of those were at the Γ point. For five more centres in smaller cells of InGaZnO₄, In₂O₃ and ZnO, three of them at a mean-value point, the higher cutoff and finer grids changed none by over 4%. In narrower gaps the spin reaches further, and the errors are larger: for Se⁺ in Si, in PBEsol, 512 sites on a mesh changed the nearest Si's coupling by about 20%, and a weaker one by over a factor of two. Each PAW file was tested on a few small radicals or free ions, against all-electron X2C in PySCF in the same functional, with the coupling's operator by our own code. Each isotope below has VASP's error in a for the worst test with s-like spin, and for the worst with pure p or d spin, whose a comes from polarisation alone, where there was such a test. Those errors are percentages of the all-electron HSE06 value, and a positive one lies on the side away from zero. With p or d spin, much of r²SCAN's and PBEsol's difference from HSE06 in a is this error in the core's treatment, so b and the atoms' spins compare the functionals more fairly. The field gradients weren't tested in that way. Quadrupole couplings of B, Zn, Ga, Ge and In may be somewhat off. Searching 47 defects again, with three times the random moves, found a state that was over 0.1 eV lower at 5 of their 154 stable charges (3%), all in oxides.", "definitions": "Couplings are for H = S·A·I, with the state's whole spin S, and include the sign of the isotope's magnetic moment. The isotropic part a is the contact term. The axial part b is half of the dipolar principal value of largest size, so an axial tensor has a + 2b along its axis and a − b across it. At g = 2, 28.0 MHz splits a line by 1 mT. Vzz is the electric field gradient's principal value of largest size, and η is |Vxx − Vyy|/|Vzz|. In the methods other than HSE06, b and Vzz are from the principal values whose axes lie nearest to HSE06's. An atom's spin is the net spin, in electrons, of all the space that is nearer to it than to any other atom, so a vacancy's is shared among its neighbours. The parts by angular momentum are those within its PAW sphere, which misses much of a diffuse orbital and can take in some of a neighbour's. Places are in Å from the defect's middle. They and the axes are in the Cartesian frame of the primitive cell below. A small v is a vacancy.", "notes": ["In PBEsol a level is partly filled, or a filled one lies above an empty one, so there the state isn't a gapped ground state at this spin.", "In DD-PBE0, HSE06, PBEsol and r²SCAN VASP's core term at a nucleus of V was far from what its d spin would give, or differed too much between the methods, so that contact term isn't given.", "Spin lies in the d shell of V. Except in high-spin d⁵ and octahedral d³, the missing orbital term can change its couplings by up to a factor of three, or even their sign.", "A list of an atom's neighbours stops at twelve, so more can lie within its range of lengths."], "structure_in_HSE06": {"in_words": "One V lies on a 4-fold site of C, with 12 C at 1.81 to 2.58 Å.", "atoms_as_element_x_y_z_spin": ["V 0.00 0.00 0.00 0.91", "C -1.04 1.05 -1.04 -0.01", "C 1.04 1.05 1.04 -0.01", "C -1.03 -1.06 1.03 -0.01", "C 1.04 -1.06 -1.04 -0.01"]}, "spin_on_all_atoms_by_element": {"HSE06": {"C": 0.09, "V": 0.91}, "DD-PBE0": {"C": 0.11, "V": 0.89}, "r²SCAN": {"C": 0.13, "V": 0.87}, "PBEsol": {"C": 0.16, "V": 0.84}}, "isotopes": {"⁵¹V": {"I": "7/2", "γ/2π_MHz/T": 11.213, "Q_barn": -0.052, "natural_abundance_percent": 99.75, "tests_on_radicals": {"with pure d spin": {"all_electron_a_in_HSE06_MHz": -278, "VASP's_error_percent": {"HSE06": 1, "PBEsol": 5}}}}, "¹³C": {"I": "1/2", "γ/2π_MHz/T": 10.708, "natural_abundance_percent": 1.07, "tests_on_radicals": {"with s-like spin": {"all_electron_a_in_HSE06_MHz": 288, "VASP's_error_percent": {"HSE06": 1, "r²SCAN": 9, "PBEsol": 5}}, "with pure p spin": {"all_electron_a_in_HSE06_MHz": 83.2, "VASP's_error_percent": {"HSE06": 5, "r²SCAN": 40, "PBEsol": 19}}, "VASP's_error_in_b_in_HSE06_percent": 3}}}, "about_the_shells": "No symmetry was imposed on the runs. The approximate point group has those of the crystal's operations that keep the nearby atoms within 0.07 Å (0.2 Å in a flexible network, if its bonds match), and the main spins and their couplings within 15%, in HSE06 or on a mesh if one was run. Spins and tensors are averaged over it, since the supercell and its k-point often have less symmetry than the defect. Where they split like nuclei by more than that, the group found is too low. A shell is the nuclei of one element that lie about as far from the defect's middle and whose principal values match within about 5% of the largest, by symmetry or by chance. Its values are their mean, and its place, neighbours and axis are those of one of them. Only the defect's own atoms, those with the most spin and the most strongly coupled are given, and none that lies nearly as close to the defect's image in the next cell. The values are for one frozen structure, whose spin can be gathered on fewer atoms than ESR finds. A real centre that hops or tunnels between like distortions shows their average, and one on another of the host's sites may differ.", "approximate_point_group": "D2d", "shells": [{"nucleus": "⁵¹V", "count": 1, "role": "the defect's own and the one with the most spin in HSE06", "place_Å": "0.00 0.00 0.00", "neighbours": "12 C at 1.81 to 2.58 Å", "spin_on_each_atom": {"HSE06": 0.914, "DD-PBE0": 0.892, "r²SCAN": 0.871, "PBEsol": 0.84}, "spin_in_its_sphere_in_HSE06": {"s": 0.01, "p": -0.003, "d": 0.933}, "axial_b_MHz": {"HSE06": -88.2, "DD-PBE0": -86.8, "r²SCAN": -78.4, "PBEsol": -52.0}, "axis_of_b_in_HSE06": "0.00 1.00 0.00", "quadrupole_coupling_eQVzz/h_MHz": {"HSE06": -7.56, "DD-PBE0": -7.47, "r²SCAN": -6.9, "PBEsol": -4.12}, "η_in_HSE06": 0.0}, {"nucleus": "¹³C", "count": 8, "place_Å": "0.02 -1.83 -1.82", "from_the_nearest_atom_with_the_most_spin_Å": 2.58, "neighbours": "4 C at 1.50 to 1.56 Å", "spin_on_each_atom": {"HSE06": 0.012, "DD-PBE0": 0.012, "r²SCAN": 0.013, "PBEsol": 0.011}, "spin_in_its_sphere_in_HSE06": {"s": 0.003, "p": 0.007}, "isotropic_a_MHz": {"HSE06": 22.4, "DD-PBE0": 23.4, "r²SCAN": 27.0, "PBEsol": 24.1}, "core's_part_of_a_in_HSE06_MHz": -0.88, "axial_b_MHz": {"HSE06": 1.84, "DD-PBE0": 1.84, "r²SCAN": 1.89, "PBEsol": 1.67}, "principal_values_in_HSE06_MHz": [26.1, 20.6, 20.4], "axis_of_b_in_HSE06": "0.26 0.74 0.61"}, {"nucleus": "¹³C", "count": 4, "place_Å": "1.04 -1.06 -1.04", "from_the_nearest_atom_with_the_most_spin_Å": 1.81, "neighbours": "3 C at 1.50 to 1.51 Å and 1 V at 1.81 Å", "spin_on_each_atom": {"HSE06": -0.005, "DD-PBE0": -0.002, "r²SCAN": 0.0, "PBEsol": 0.004}, "spin_in_its_sphere_in_HSE06": {"s": -0.003, "p": -0.021}, "isotropic_a_MHz": {"HSE06": -16.9, "DD-PBE0": -15.5, "r²SCAN": -15.1, "PBEsol": -12.7}, "core's_part_of_a_in_HSE06_MHz": 4.47, "axial_b_MHz": {"HSE06": -0.62, "DD-PBE0": -0.58, "r²SCAN": -0.66, "PBEsol": -0.48}, "principal_values_in_HSE06_MHz": [-18.2, -16.4, -16.3], "axis_of_b_in_HSE06": "0.70 0.10 -0.70"}, {"nucleus": "¹³C", "count": 4, "place_Å": "1.81 -0.02 -1.81", "from_the_nearest_atom_with_the_most_spin_Å": 2.56, "neighbours": "4 C at 1.51 to 1.56 Å", "spin_on_each_atom": {"HSE06": 0.002, "DD-PBE0": 0.002, "r²SCAN": 0.001, "PBEsol": 0.004}, "isotropic_a_MHz": {"HSE06": 0.75, "DD-PBE0": 0.54, "r²SCAN": 0.67, "PBEsol": 6.93}, "core's_part_of_a_in_HSE06_MHz": -0.04, "axial_b_MHz": {"HSE06": 1.01, "DD-PBE0": 0.98, "r²SCAN": 0.93, "PBEsol": 1.08}, "principal_values_in_HSE06_MHz": [2.76, -0.49, -0.02], "axis_of_b_in_HSE06": "-0.71 0.04 0.71"}, {"nucleus": "¹³C", "count": 4, "place_Å": "0.89 -2.69 0.89", "from_the_nearest_atom_with_the_most_spin_Å": 2.97, "neighbours": "4 C at 1.54 to 1.56 Å", "spin_on_each_atom": {"HSE06": -0.001, "DD-PBE0": -0.001, "r²SCAN": -0.001, "PBEsol": 0.0}, "spin_in_its_sphere_in_HSE06": {"p": -0.001}, "isotropic_a_MHz": {"HSE06": -1.23, "DD-PBE0": -1.19, "r²SCAN": -1.68, "PBEsol": -0.81}, "core's_part_of_a_in_HSE06_MHz": 0.18, "axial_b_MHz": {"HSE06": 0.71, "DD-PBE0": 0.7, "r²SCAN": 0.69, "PBEsol": 0.69}, "principal_values_in_HSE06_MHz": [-2.01, -1.86, 0.19], "axis_of_b_in_HSE06": "-0.28 0.92 -0.28"}, {"nucleus": "¹³C", "count": 8, "place_Å": "2.68 -0.90 0.88", "from_the_nearest_atom_with_the_most_spin_Å": 2.96, "neighbours": "4 C at 1.54 to 1.56 Å", "spin_on_each_atom": {"HSE06": 0.001, "DD-PBE0": 0.001, "r²SCAN": 0.001, "PBEsol": 0.002}, "spin_in_its_sphere_in_HSE06": {"p": -0.001}, "isotropic_a_MHz": {"HSE06": 0.09, "DD-PBE0": 0.3, "r²SCAN": 0.3, "PBEsol": 0.63}, "core's_part_of_a_in_HSE06_MHz": 0.12, "axial_b_MHz": {"HSE06": 0.82, "DD-PBE0": 0.8, "r²SCAN": 0.79, "PBEsol": 0.76}, "principal_values_in_HSE06_MHz": [1.73, -0.83, -0.62], "axis_of_b_in_HSE06": "0.90 -0.31 0.30"}, {"nucleus": "¹³C", "count": 4, "place_Å": "2.70 0.89 2.69", "from_the_nearest_atom_with_the_most_spin_Å": 3.92, "neighbours": "4 C at 1.53 to 1.55 Å", "spin_on_each_atom": {"HSE06": -0.001, "DD-PBE0": -0.001, "r²SCAN": -0.001, "PBEsol": -0.001}, "spin_in_its_sphere_in_HSE06": {"p": -0.001}, "isotropic_a_MHz": {"HSE06": -1.23, "DD-PBE0": -1.09, "r²SCAN": -1.22, "PBEsol": -0.49}, "core's_part_of_a_in_HSE06_MHz": 0.18, "axial_b_MHz": {"HSE06": 0.17, "DD-PBE0": 0.17, "r²SCAN": 0.15, "PBEsol": 0.21}, "principal_values_in_HSE06_MHz": [-1.47, -1.32, -0.89], "axis_of_b_in_HSE06": "0.71 -0.01 0.71"}, {"nucleus": "¹³C", "count": 8, "place_Å": "-3.57 1.78 -1.79", "from_the_nearest_atom_with_the_most_spin_Å": 4.37, "neighbours": "4 C at 1.53 to 1.55 Å", "spin_on_each_atom": {"HSE06": 0.0, "DD-PBE0": 0.0, "r²SCAN": 0.0, "PBEsol": 0.0}, "isotropic_a_MHz": {"HSE06": 0.72, "DD-PBE0": 0.83, "r²SCAN": 1.05, "PBEsol": 1.16}, "core's_part_of_a_in_HSE06_MHz": 0.0, "axial_b_MHz": {"HSE06": 0.23, "DD-PBE0": 0.23, "r²SCAN": 0.23, "PBEsol": 0.23}, "principal_values_in_HSE06_MHz": [1.18, 0.52, 0.47], "axis_of_b_in_HSE06": "0.86 -0.35 0.38"}], "agreement_between_methods": {"about": "Each is against HSE06. The overlap is 1 − Σ|s − s′|/Σ(|s| + |s′|) over all atoms, and is 1 where their spins are the same. The counts and the mean are over the shells above that have a principal value of 5 MHz or more in HSE06, and the mean is of the changes' sizes, in the principal value whose axis lies nearest to that of HSE06's largest.", "DD-PBE0": {"overlap_of_the_atoms'_spins": 0.98, "shells_with_the_same_sign_of_a": "2 of 2", "same_strongest_shell": true, "mean_change_in_the_largest_principal_value_percent": 6}, "r²SCAN": {"overlap_of_the_atoms'_spins": 0.96, "shells_with_the_same_sign_of_a": "2 of 2", "same_strongest_shell": true, "mean_change_in_the_largest_principal_value_percent": 14}, "PBEsol": {"overlap_of_the_atoms'_spins": 0.93, "shells_with_the_same_sign_of_a": "2 of 2", "same_strongest_shell": true, "mean_change_in_the_largest_principal_value_percent": 15}}, "host_crystal": {"space_group": "Fd-3m", "primitive_cell_Å": ["0.0000 1.7799 -1.7799", "-1.7799 -1.7799 0.0000", "0.0000 1.7799 1.7799"], "supercell_matrix": [[-3, 0, 3], [-3, 0, -3], [-3, -6, -3]], "nearest_image_Å": 10.7}, "run_times": ["a rough start in PBEsol or PBEsol+U, an HSE06 relaxation, and the couplings in HSE06 and then in the three other methods, in VASP (216 atoms): 3,176 s on 16 vCPUs (AMD EPYC)."]}